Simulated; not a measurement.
{"formula": "Pt2Sc2O7", "space_group": "Fd-3m", "property": "pair of antisites", "of": {"defect": "Pt and Sc on each other's sites", "charge": 0}, "method": {"name": "r²SCAN supercell, relaxed in a fixed cell", "program": "dft", "known_error": "It wasn't checked against measurement; in our tests larger cells changed it by up to 0.52 eV, and may change it by more where the two atoms aren't neighbours or leave their sites."}, "notes": ["Two nearby atoms of unlike elements, from among Pt and Sc, were exchanged in a supercell of 132 atoms that repeats every 12.1 Å, and all atoms were relaxed in the fixed cell.", "Only the neutral defect was calculated, though in a crystal with a gap a charged one may cost less.", "The values leave out spin–orbit coupling.", "The remaining notes are on the crystal's structure and ground state.", "In our tests on compounds of Rh, Ir, Pd, Pt or Au with oxygen or a halogen, the gap in r²SCAN was typically 30 to 50% narrower than HSE06's, which may itself be too wide."], "values": {"energy_to_exchange_two_nearby_atoms_eV": 2.8}, "structure": {"origin_choice": 2, "cell": {"a": 9.86}, "sites": [["Pt", "16c", 0, 0, 0], ["Sc", "16d", 0.5, 0.5, 0.5], ["O", "8b", 0.375, 0.375, 0.375], ["O", "48f", 0.3486, 0.125, 0.125]], "relaxed_in": "r²SCAN", "starting_structure": "a calculated one from the Materials Project"}, "ground_state": {"method": "r²SCAN", "program": "dft", "energy_above_hull_meV_per_atom": 0, "magnetic_order": "none"}, "notes_on_the_results": {"notes": ["The pair is Pt–Sc (3.49 Å), whose exchange takes 2.80 eV.", "The mean distance to the atoms that were nearest to each site goes from 2.00 to 2.08 Å with Sc on Pt's site (6 O) and from 2.26 to 2.25 Å with Pt on Sc's site (8 O, which end at 2.06 to 2.70 Å). Those atoms are each site's nearest before the swap, and needn't be so afterwards. The distances that shorten by 0.4 Å or more, to under 3.6 Å, are 2 O–O from 3.85 to 3.45 Å.", "The crystal's gap in r²SCAN is 2.18 eV, and the swap leaves 2.0 empty states in it, about 1.4 eV above the valence band.", "A learned potential (PET-OMat) gave DFT its first guess, and found no other low minimum by pushing the atoms around this pair, leaving aside any in which it goes back."]}, "run_times": {"this_property": ["The learned potential PET-OMat, relaxations of a supercell with an antisite pair (132 atoms, 1 defect position): 55 s on 16 vCPUs (Intel Xeon).", "r²SCAN relaxation in a fixed cell, 2 runs (132 atoms, 5 k-points, 5 steps): 26 to 29 s each on 16 vCPUs (AMD EPYC).", "r²SCAN single point, 3 runs (132 atoms): from 2.0 min (5 k-points, spin-polarised) to 2.9 min (18 k-points) on 16 vCPUs (Intel Xeon), summing to 7.3 min.", "r²SCAN single point, 2 runs (22 atoms): 21 s (30 k-points) and 45 s (108 k-points) on 4 vCPUs (Intel Xeon).", "Together these used 2.5 vCPU-hours.", "Its runs, timed or not, include those on the perfect crystal."]}}